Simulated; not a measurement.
{"material": "Cmcm HfSi₂(010) on Pmn2₁ WTe₂(001)", "family": "joints between two conductors", "design": {"substrate": "WTe2", "film": "HfSi2", "fit": 1}, "method": "One abrupt interface between two stoichiometric slabs in vacuum, at 0 K, with the film strained to the substrate. Indices are on the axes of each space group's standard setting. Each crystal was relaxed beforehand in r²SCAN+rVV10 in VASP. The learned potential PET-MAD ranked its faces and endings, and with D3 chose the arrangement, and but for magnetic metals and some other magnets set the film's thinning and inner displacements and each slab's far face, which DFT holds as they are. r²SCAN+rVV10 in our DFT code (PAW, 480 eV, dipole correction) relaxed up to 6 Å on each side of the interface, and the same atoms of each slab alone, for up to three pairs of endings. The values are those of the pair with the highest work of separation less the cost of its two cuts, which is the potential's less what the bare slabs gain in DFT.", "check_against_measurements": {"summary": "The works were compared with published values for 30 pairs. The 6 pairs of solid elements, whose values rest on estimated surface energies, were 0.27 J/m² off (root mean square), but the 24 of a metal on a carbide, nitride or boride, mostly measured as liquid drops and then raised by 28% (the median by which the solid metals' calculated surface energies exceed their liquids' measured surface tensions), were 1.3 J/m² too high on average, and their differences hardly beat predicting none (1.15 against 1.26 J/m²). The work functions of 41 faces, nearly all of elements, were 0.31 eV off, and 0.11 eV too low on average. Works between other compounds, and the distance, are unchecked. About a fifth of the library was added after this comparison: most of its magnets, ordered alloys and semimetals, every crystal of over 24 atoms, and those with Pr, Nd or a noble gas.", "properties": {"work of separation": {"bar": "missed, with an error in a change of 1.18 J/m², against a bar of 0.45 and 1.44 for predicting no change", "least_change_taken_as_resolved": "1.45 J/m²"}, "contact potential": {"bar": "missed, with an error in a change of 0.41 eV, against a bar of 0.30 and 0.82 for predicting no change", "least_change_taken_as_resolved": "0.45 eV"}}}, "warnings": ["Nothing tests how far the two crystals would react in time, or whether this interface could be grown. Other faces, endings or oxygen contents can give very different values."], "caution": "Some of these results are doubtful; see the notes after them.", "substrate": {"formula": "WTe2", "space_group": "Pmn2_1", "lattice_lengths_A": [3.497, 6.279, 14.387], "face": "(001)", "cells_in_the_ending": 1, "outer_planes_before_relaxing": "Te, Te at 0.6 Å, W₂ at 2.1 Å", "on_the_relaxed_bare_face": "each element's outermost atom lies at a depth of 0.0 Å for Te and 2.0 Å for W", "bare_work_function_eV": 4.65}, "film": {"formula": "HfSi2", "space_group": "Cmcm", "lattice_lengths_A": [3.649, 14.542, 3.638], "face": "(010)", "cells_in_the_ending": 1, "outer_planes_before_relaxing": "Hf, Si at 0.8 Å, Si at 2.3 Å", "on_the_relaxed_bare_face": "each element's outermost atom lies at a depth of 0.0 Å for Si and 0.8 Å for Hf", "note": "The lattice lengths are the unstrained crystal's, and the bare levels the strained film's.", "bare_work_function_eV": 4.5}, "fit": "10 cells of HfSi₂(010) on 6 of WTe₂(001), with [001] along [110], in 131.7 Å² and 192 atoms; the film is strained by +1.4% and −2.2% in the plane and +0.5% along its normal", "values": {"work_of_separation_J_per_m2": 0.92, "shortest_distance_across_A": 2.74, "contact_potential_eV": -0.15}, "standard_errors": {}, "definitions": {"work_of_separation_J_per_m2": "The energy to part the interface into two relaxed slabs, with the film still strained.", "shortest_distance_across_A": "The shortest distance between an atom of the substrate and one of the film.", "contact_potential_eV": "The film's work function less the substrate's, on the bare faces that join."}, "search": ["the learned potential PET-MAD, with D3's dispersion, relaxed 30 placings of 3 pairs of endings, and has a work of separation of 1.28 J/m² for this one", "WTe₂ ends, before relaxing and in one cell of its face, in Te, Te at 0.6 Å, W₂ at 2.1 Å", "HfSi₂ ends, before relaxing and in one cell of its face, in Hf, Si at 0.8 Å, Si at 2.3 Å"], "other_endings": ["in the same DFT with HfSi₂ ending in Si, Hf at 0.8 Å, Si₂ at 2.9 Å, which ranks 0.15 J/m² behind: contact potential −0.34 eV and work of separation 0.70 J/m², with a bare work function of 4.31 eV for HfSi₂ and Si–Te nearest across (its joined cell's furthest atom, of Si, moved 0.44 Å)", "in the same DFT with HfSi₂ ending in Si₂, Hf at 2.1 Å, Si at 2.9 Å, which ranks 0.62 J/m² behind: contact potential +0.76 eV and work of separation 0.39 J/m², with a bare work function of 5.41 eV for HfSi₂ and Si–Te nearest across (its joined cell's furthest atom, of Hf, moved 0.13 Å)"], "bonding": "shortest distance across 2.74 Å (Hf–Te, the film's atom first); contacts within 1.17 times their covalent radii and 0.7 Å of both atoms' shortest: Hf–Te 12.1 per nm² at 2.74–3.44 Å", "structure": {"cell_A": [[3.497, 6.279, 0.0], [-17.483, 6.279, 0.0], [0.0, 0.0, 40.32]], "symbols": "Te Te W W Te Te Te Te W W Te Te Te Te W W Te Te Te Te W W Te Te Te Te W W Te Te Te Te W W Te Te Te Te W W Te Te Te Te W W Te Te Te Te W W Te Te Te Te W W Te Te Te Te W W Te Te Te Te W W Te Te Si Si Hf Si Si Hf Si Si Hf Si Si Hf Si Si Hf Si Si Hf Si Si Hf Si Si Hf Si Si Hf Si Si Hf Si Si Hf Si Si Hf Si Si Hf Si Si Hf Si Si Hf Si Si Hf Si Si Hf Si Si Hf Si Si Hf Si Si Hf Si Si Hf Si Si Hf Si Si Hf Si Si Hf Si Si Hf Si Si Hf Si Si Hf Si Si Hf Si Si Hf Si Si Hf Si Si Hf Si Si Hf Si Si Hf Si Si Hf Si Si Hf Si Si Hf Si Si Hf Si Si Hf Si Si Hf Si Si Hf", "substrate_atoms": 72, "positions_from_the_learned_potential_A": [[-12.23, 8.16, 7.14], [-13.98, 11.27, 7.74], [-13.98, 8.79, 9.11], [-12.24, 6.55, 9.32], [-12.24, 10.34, 10.68], [-13.99, 7.17, 11.3], [-14.0, 10.63, 14.34], [-12.26, 7.46, 14.86], [-12.33, 9.9, 16.3], [-14.13, 12.2, 16.55], [-13.83, 8.3, 17.98], [-12.18, 11.58, 18.33], [-8.73, 8.16, 7.14], [-10.49, 11.27, 7.74], [-10.48, 8.79, 9.11], [-8.74, 6.55, 9.32], [-8.75, 10.34, 10.68], [-10.49, 7.17, 11.3], [-10.47, 10.5, 14.4], [-8.68, 7.4, 14.91], [-8.55, 9.9, 16.26], [-13.75, 5.87, 16.51], [-10.4, 8.41, 17.77], [-12.15, 5.19, 18.56], [-5.24, 8.16, 7.14], [-10.49, 4.99, 7.74], [-6.99, 8.79, 9.11], [-5.25, 6.55, 9.32], [-8.75, 4.06, 10.68], [-6.99, 7.17, 11.3], [-10.5, 4.36, 14.19], [-5.32, 7.48, 14.81], [-8.92, 3.66, 16.24], [-10.56, 5.91, 16.41], [-6.93, 8.35, 17.94], [-8.69, 5.29, 18.35], [-1.74, 8.16, 7.14], [-6.99, 4.99, 7.74], [-3.49, 8.79, 9.11], [-1.75, 6.55, 9.32], [-5.25, 4.06, 10.68], [-3.5, 7.17, 11.3], [-6.98, 4.19, 14.4], [-1.71, 7.38, 15.03], [-5.13, 3.65, 16.34], [-6.84, 5.92, 16.45], [-3.6, 8.49, 17.81], [-5.31, 5.27, 18.57], [-15.73, 8.16, 7.14], [0.0, 4.99, 7.74], [0.01, 2.51, 9.11], [-15.74, 6.55, 9.32], [1.74, 4.06, 10.68], [0.0, 0.9, 11.3], [0.06, 4.17, 14.55], [-15.67, 7.36, 15.08], [1.96, 3.58, 16.44], [0.15, 5.92, 16.56], [-0.04, 2.18, 18.0], [1.69, 5.22, 18.62], [-1.74, 1.88, 7.14], [-3.49, 4.99, 7.74], [-3.49, 2.51, 9.11], [1.75, 6.55, 9.32], [-1.75, 4.06, 10.68], [0.0, 7.17, 11.3], [-3.48, 4.31, 14.3], [-1.77, 1.18, 14.95], [-1.9, 3.65, 16.37], [-3.69, 5.96, 16.45], [-3.51, 2.1, 17.99], [-1.83, 5.4, 18.33], [-13.22, 12.02, 33.18], [1.81, 5.13, 33.17], [-14.1, 10.46, 31.02], [-0.82, 0.41, 30.36], [-12.54, 9.52, 28.78], [-13.23, 12.03, 28.01], [-11.66, 11.09, 25.91], [-14.1, 10.46, 25.9], [-12.54, 9.52, 23.83], [-13.24, 12.04, 23.04], [-14.11, 10.45, 21.44], [-0.8, 0.44, 20.89], [-10.07, 10.14, 33.18], [-12.53, 9.52, 33.17], [-10.96, 8.57, 31.02], [-11.66, 11.09, 30.36], [-9.39, 7.63, 28.78], [-10.09, 10.14, 28.01], [-8.51, 9.2, 25.91], [-10.96, 8.57, 25.9], [-9.35, 7.61, 23.8], [-10.06, 10.1, 23.07], [-10.94, 8.58, 21.4], [-11.65, 11.1, 21.04], [-6.93, 8.26, 33.18], [-9.38, 7.64, 33.17], [-7.81, 6.69, 31.02], [-8.51, 9.2, 30.36], [-6.24, 5.75, 28.78], [-6.94, 8.26, 28.01], [-5.36, 7.32, 25.91], [-7.81, 6.69, 25.9], [-6.27, 5.76, 23.8], [-6.95, 8.27, 22.87], [-7.8, 6.7, 21.29], [-8.56, 9.21, 20.56], [-3.78, 6.37, 33.18], [-6.23, 5.75, 33.17], [-4.66, 4.8, 31.02], [-5.36, 7.32, 30.36], [-3.09, 3.86, 28.78], [-3.79, 6.38, 28.01], [-2.22, 5.44, 25.91], [-4.66, 4.8, 25.9], [-3.11, 3.86, 23.84], [-3.82, 6.42, 23.07], [-4.68, 4.8, 21.55], [-5.33, 7.32, 20.75], [-0.63, 4.49, 33.18], [-3.09, 3.87, 33.17], [-1.52, 2.92, 31.02], [-2.22, 5.43, 30.36], [0.05, 1.98, 28.78], [-0.65, 4.49, 28.01], [0.93, 3.55, 25.91], [-1.51, 2.92, 25.9], [0.06, 1.98, 23.84], [-0.63, 4.47, 23.06], [-1.52, 2.93, 21.42], [-2.21, 5.43, 21.06], [-14.97, 8.88, 33.18], [0.06, 1.99, 33.17], [-15.85, 7.32, 31.02], [0.93, 3.55, 30.36], [-14.28, 6.38, 28.78], [-14.98, 8.89, 28.01], [-13.41, 7.95, 25.91], [-15.85, 7.32, 25.9], [-14.27, 6.38, 23.83], [-14.98, 8.88, 23.01], [-15.84, 7.32, 21.41], [0.91, 3.52, 20.85], [-11.82, 7.0, 33.18], [-14.28, 6.38, 33.17], [-12.71, 5.43, 31.02], [-13.41, 7.95, 30.36], [-11.14, 4.49, 28.78], [-11.84, 7.0, 28.01], [-10.26, 6.06, 25.91], [-12.7, 5.43, 25.9], [-11.11, 4.48, 23.8], [-11.8, 7.02, 23.04], [-12.69, 5.42, 21.56], [-13.4, 7.94, 20.91], [-8.68, 5.12, 33.18], [-11.13, 4.5, 33.17], [-9.56, 3.55, 31.02], [-10.26, 6.06, 30.36], [-4.49, 8.89, 28.78], [-8.69, 5.12, 28.01], [-7.11, 4.18, 25.91], [-9.56, 3.55, 25.9], [-4.53, 8.91, 23.8], [-8.69, 5.11, 22.87], [-9.6, 3.55, 21.28], [-10.29, 6.08, 20.76], [-5.53, 3.23, 33.18], [-4.49, 8.89, 33.17], [-2.91, 7.94, 31.02], [-7.11, 4.18, 30.36], [-1.35, 7.0, 28.78], [-5.54, 3.24, 28.01], [-3.96, 2.3, 25.91], [-2.91, 7.94, 25.9], [-1.34, 7.0, 23.83], [-5.57, 3.22, 23.05], [-2.91, 7.94, 21.4], [-7.09, 4.13, 20.74], [-2.38, 1.35, 33.18], [-1.34, 7.01, 33.17], [0.23, 6.06, 31.02], [-3.96, 2.29, 30.36], [1.8, 5.12, 28.78], [-2.39, 1.35, 28.01], [-0.82, 0.41, 25.91], [0.23, 6.06, 25.9], [1.81, 5.12, 23.84], [-2.38, 1.36, 23.04], [0.24, 6.06, 21.47], [-3.95, 2.3, 20.92]], "relaxed_positions_A": [[-12.23, 8.16, 7.14], [-13.98, 11.27, 7.74], [-13.98, 8.79, 9.11], [-12.24, 6.55, 9.32], [-12.24, 10.34, 10.68], [-13.99, 7.17, 11.3], [-13.94, 10.88, 14.38], [-12.22, 7.69, 14.95], [-12.18, 10.17, 16.32], [-13.85, 12.46, 16.59], [-13.9, 8.58, 17.97], [-12.15, 11.72, 18.5], [-8.73, 8.16, 7.14], [-10.49, 11.27, 7.74], [-10.48, 8.79, 9.11], [-8.74, 6.55, 9.32], [-8.75, 10.34, 10.68], [-10.49, 7.17, 11.3], [-10.51, 10.85, 14.28], [-8.7, 7.77, 14.78], [-8.69, 10.25, 16.17], [-14.06, 6.16, 16.48], [-10.34, 8.65, 17.79], [-12.14, 5.55, 18.36], [-5.24, 8.16, 7.14], [-10.49, 4.99, 7.74], [-6.99, 8.79, 9.11], [-5.25, 6.55, 9.32], [-8.75, 4.06, 10.68], [-6.99, 7.17, 11.3], [-10.43, 4.56, 14.23], [-5.25, 7.72, 14.96], [-8.81, 3.93, 16.32], [-10.33, 6.19, 16.39], [-7.08, 8.67, 17.85], [-8.73, 5.51, 18.5], [-1.74, 8.16, 7.14], [-6.99, 4.99, 7.74], [-3.49, 8.79, 9.11], [-1.75, 6.55, 9.32], [-5.25, 4.06, 10.68], [-3.5, 7.17, 11.3], [-6.98, 4.52, 14.38], [-1.73, 7.77, 14.98], [-5.21, 4.01, 16.38], [-7.13, 6.22, 16.47], [-3.54, 8.78, 17.98], [-5.33, 5.75, 18.45], [-15.73, 8.16, 7.14], [0.0, 4.99, 7.74], [0.01, 2.51, 9.11], [-15.74, 6.55, 9.32], [1.74, 4.06, 10.68], [0.0, 0.9, 11.3], [0.02, 4.49, 14.57], [-15.69, 7.77, 14.96], [1.97, 3.95, 16.43], [-0.19, 6.18, 16.63], [0.05, 2.45, 18.01], [1.7, 5.62, 18.5], [-1.74, 1.88, 7.14], [-3.49, 4.99, 7.74], [-3.49, 2.51, 9.11], [1.75, 6.55, 9.32], [-1.75, 4.06, 10.68], [0.0, 7.17, 11.3], [-3.46, 4.56, 14.39], [-1.77, 1.39, 15.14], [-1.87, 3.91, 16.46], [-3.46, 6.24, 16.53], [-3.64, 2.38, 18.05], [-1.88, 5.53, 18.56], [-13.35, 11.98, 33.36], [1.68, 5.08, 33.34], [-14.23, 10.41, 31.19], [-0.95, 0.36, 30.53], [-12.66, 9.47, 28.95], [-13.36, 11.98, 28.19], [-11.79, 11.04, 26.09], [-14.23, 10.41, 26.07], [-12.66, 9.46, 23.97], [-13.36, 11.99, 23.2], [-14.26, 10.41, 21.56], [-0.94, 0.36, 21.05], [-10.2, 10.09, 33.36], [-12.66, 9.47, 33.34], [-11.09, 8.52, 31.19], [-11.79, 11.04, 30.53], [-9.52, 7.58, 28.95], [-10.22, 10.1, 28.19], [-8.64, 9.15, 26.09], [-11.08, 8.52, 26.07], [-9.5, 7.57, 23.94], [-10.21, 10.06, 23.13], [-11.08, 8.55, 21.36], [-11.81, 11.08, 21.18], [-7.06, 8.21, 33.36], [-9.51, 7.59, 33.34], [-7.94, 6.64, 31.19], [-8.64, 9.15, 30.53], [-6.37, 5.7, 28.95], [-7.07, 8.21, 28.19], [-5.49, 7.27, 26.09], [-7.94, 6.64, 26.07], [-6.4, 5.69, 23.95], [-7.09, 8.21, 23.04], [-7.95, 6.66, 21.41], [-8.67, 9.2, 20.57], [-3.91, 6.32, 33.36], [-6.36, 5.71, 33.34], [-4.79, 4.76, 31.19], [-5.49, 7.27, 30.53], [-3.22, 3.82, 28.95], [-3.92, 6.33, 28.19], [-2.34, 5.39, 26.09], [-4.79, 4.76, 26.07], [-3.23, 3.81, 23.99], [-3.94, 6.35, 23.22], [-4.79, 4.7, 21.63], [-5.46, 7.18, 21.03], [-0.76, 4.44, 33.36], [-3.22, 3.82, 33.34], [-1.65, 2.87, 31.19], [-2.35, 5.38, 30.53], [-0.08, 1.93, 28.95], [-0.78, 4.44, 28.19], [0.8, 3.5, 26.09], [-1.64, 2.87, 26.07], [-0.06, 1.93, 23.99], [-0.75, 4.41, 23.17], [-1.63, 2.87, 21.46], [-2.34, 5.38, 21.25], [-15.1, 8.84, 33.36], [-0.07, 1.94, 33.34], [-15.98, 7.27, 31.19], [0.8, 3.5, 30.53], [-14.41, 6.33, 28.95], [-15.11, 8.84, 28.19], [-13.53, 7.9, 26.09], [-15.98, 7.27, 26.07], [-14.38, 6.33, 23.96], [-15.11, 8.85, 23.16], [-15.99, 7.32, 21.55], [0.79, 3.5, 20.84], [-11.95, 6.95, 33.36], [-14.41, 6.33, 33.34], [-12.83, 5.38, 31.19], [-13.53, 7.9, 30.53], [-11.27, 4.44, 28.95], [-11.96, 6.96, 28.19], [-10.39, 6.01, 26.09], [-12.83, 5.38, 26.07], [-11.25, 4.44, 23.94], [-11.93, 6.99, 23.1], [-12.85, 5.39, 21.57], [-13.55, 7.94, 20.95], [-8.81, 5.07, 33.36], [-11.26, 4.45, 33.34], [-9.69, 3.5, 31.19], [-10.39, 6.01, 30.53], [-4.62, 8.84, 28.95], [-8.82, 5.07, 28.19], [-7.24, 4.13, 26.09], [-9.69, 3.5, 26.07], [-4.65, 8.87, 23.95], [-8.82, 5.05, 23.0], [-9.69, 3.46, 21.39], [-10.42, 6.0, 20.86], [-5.66, 3.18, 33.36], [-4.62, 8.85, 33.34], [-3.04, 7.9, 31.19], [-7.24, 4.13, 30.53], [-1.48, 6.96, 28.95], [-5.67, 3.19, 28.19], [-4.09, 2.25, 26.09], [-3.04, 7.89, 26.07], [-1.46, 6.96, 23.99], [-5.68, 3.16, 23.19], [-3.03, 7.88, 21.53], [-7.2, 4.04, 20.78], [-2.51, 1.3, 33.36], [-1.47, 6.96, 33.34], [0.1, 6.01, 31.19], [-4.09, 2.25, 30.53], [1.67, 5.07, 28.95], [-2.52, 1.3, 28.19], [-0.95, 0.36, 26.09], [0.1, 6.01, 26.07], [1.68, 5.06, 23.99], [-2.51, 1.32, 23.15], [0.11, 6.02, 21.56], [-4.06, 2.23, 21.0]], "largest_force_eV_per_A": 0.071}, "notes_on_the_results": {"warnings": ["WTe₂ has few states at its Fermi level, which its faces, strain or doping can therefore move, and it's calculated without spin–orbit coupling.", "Alone, the slab of HfSi₂ has rearranged, moving an atom of Si by 1.5 Å. Its bare levels are that slab's, and the work is measured against it."]}, "run_times": ["structure search with the learned potential PET-MAD and D3 (192 atoms): 357 s on 16 vCPUs (AMD EPYC).", "r²SCAN+rVV10 relaxation of a slab in our DFT code, 8 runs (72 to 192 atoms): 247 to 3,686 s each on 16 vCPUs (Intel Xeon).", "r²SCAN+rVV10 single point of a slab in our DFT code, 3 runs (192 atoms): 542 to 708 s each on 60 vCPUs (AMD EPYC, Intel Xeon).", "r²SCAN+rVV10 single point of a slab in our DFT code, 4 runs (72 to 120 atoms): 239 to 625 s each on 16 vCPUs (Intel Xeon)."]}